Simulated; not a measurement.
{"formula": "MgSiO3", "space_group": "C2/c", "property": "orbital make-up of the electronic states", "method": {"name": "r²SCAN, with Löwdin's projections of the states", "program": "our DFT code", "known_error": "In our tests on 61 crystals, our DFT code and VASP agreed within 0.05 eV on a centre and 1 point on a share nine times in ten, but another choice of orbitals often changes a share by 10 to 60% of itself, and typically moves a centre by 0.1 eV, or by 0.3 for an early metal's d and 0.7 for a metal's p."}, "notes": ["Our DFT code projects the states on free atoms' orbitals, made orthogonal by Löwdin's method, and our own script averages over energy, so counts and shares are approximate.", "A shell's centre is the mean energy of the middle 80% of its filled states, over all its element's atoms, and its marks are the means around their 10% and 90% points. Its count includes its share of the bonds, so a formally empty shell has one too.", "What a shell has below the lowest energy that is counted, as in the 2s bands of N, O and F, is left out, so its count can be short.", "Energies are from the valence-band top, and states are counted down to −12 eV. A shell may have gaps between its marks, so its centre is a mean and needn't be a level. Weight in a distant band can pull a mark far out, and the centre too.", "The shares of the highest filled and the lowest empty state are means over any states that are degenerate with them. Those within 0.3 eV can differ, since a flatter band nearby can outweigh that state.", "The remaining notes are on the crystal's structure and ground state.", "The gap in r²SCAN is typically 20 to 30% too narrow, by our tests."], "caution": "Some of these results are doubtful; see the notes after them.", "values": {"filled_shells": {"Si 3p": {"electrons_per_atom": 0.9, "centre_eV": -4.42, "lower_mark_eV": -6.9, "upper_mark_eV": -1.9}, "O 2p": {"electrons_per_atom": 5.3, "centre_eV": -2.63, "lower_mark_eV": -5.9, "upper_mark_eV": -0.7}}, "shares_within_0.3_eV_of_the_valence_band_top_percent": {"O 2p": 98, "Si 3p": 1, "the rest": 2}, "shares_within_0.3_eV_of_the_conduction_band_bottom_percent": {"O 2p": 2, "Si 3p": 2, "the rest": 96}, "shares_of_the_highest_filled_state_percent": {"O 2p": 98, "the rest": 1}, "shares_of_the_lowest_empty_state_percent": {"Si 3p": 1, "the rest": 99}}, "structure": {"cell": {"a": 10.063, "b": 8.719, "c": 5.309, "beta": 112.49}, "sites": [["Mg", "4e", 0, 0.0977, 0.25], ["Mg", "4e", 0, 0.7378, 0.25], ["Si", "8f", 0.2081, 0.4097, 0.2038], ["O", "8f", 0.1183, 0.0931, 0.6648], ["O", "8f", 0.1223, 0.2521, 0.1579], ["O", "8f", 0.1513, 0.4709, 0.8826]], "relaxed_in": "r²SCAN", "starting_structure": "a calculated one from the Materials Project"}, "ground_state": {"method": "r²SCAN", "program": "our DFT code", "energy_above_hull_meV_per_atom": 7, "magnetic_order": "none"}, "notes_on_the_results": {"notes": ["The rest of the states lies in shells that aren't named, such as most elements' outer s, or in no orbital, as between the atoms. At the conduction-band bottom it is so large that the named shells are a poor description. Most metals' empty p shells aren't projected on, so their neighbours' counts and shares take in part of that weight.", "The remaining notes are on the crystal's structure and ground state.", "The crystal lies 7 meV per atom above another structure of this formula, a measured one (COD 1548551) in space group P2_1/c."]}, "run_times": {"this_property": ["Our DFT code, r²SCAN single point with density of states (20 atoms, 80 k-points, 972-point k-mesh for the density of states): 23 s on 16 vCPUs (AMD EPYC)."]}}